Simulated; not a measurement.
{"material": "Rh(111) on SiO₂(001) (α-cristobalite structure)", "family": "metal films on oxides and halides", "design": {"metal": "Rh(111)", "substrate": "cristobalite-SiO2(001)"}, "interface": "Rh(111) on SiO₂(001) (α-cristobalite structure)", "metal_structure": "fcc", "model": "A clean film on a clean face, at 0 K. It is strained to a common cell with at least six of its atoms to a layer, and never to a smaller one or a multiple of that, even where the two lattices match, so it usually meets the face at many different sites. The work of adhesion is the work to part them, or twice the metal's surface energy if that is less. The contact angle follows from it by the Young–Dupré equation.", "method": "r²SCAN+rVV10 with PAW at 450 eV, in the DFT code. The learned potential PET-MAD searched for the face's reconstruction and the film's placing, and DFT relaxed the lowest that it found, with the ceramic's lower half held and the film's outer layers rigid. There is no dipole correction. The ceramic's surface energy is that of the lowest reconstruction that PET-MAD found in short searches of the face's smallest cell and of larger ones, by r²SCAN+rVV10, with its own PAW datasets and a smooth cutoff centred on 540 eV. It was relaxed on the slab's top, and the underside's share was taken off, so that the value is for a slab with it on both faces. A longer search might lower it. The metal's surface energy is for the film's own strain, by r²SCAN+rVV10, with its own PAW datasets and a smooth cutoff centred on 450 eV. The crystal was strained in the plane as the film is, and its planes' spacing was relaxed. A slab of eight such planes, with one cell in the plane and so no room to reconstruct, was relaxed along its normal, and counted from that crystal. Left free, its planes had moved sideways by under 0.5 Å. With no strain that method gives 2.67 J/m², against 2.67 at 450 eV in the DFT code. Each material's crystal, the ceramic's surface energy and an insulator's band edges were calculated once beforehand, and aren't among this design's timed runs. The crystals and edges are from the DFT code.", "check_against_measurements": {"summary": "The work of adhesion was compared with published wetting, mostly read at second hand (Harding 1970, Ogino 1973, Li 1992, Gladkikh 2015, and others). Nearly all is of liquid drops, whose works were divided by 0.78, the median ratio of the liquids' measured tensions to the calculated surface energies. On 46 pairs, changes were 0.73 J/m² off, against 0.84 for predicting none, but changes of substrate alone were no better than predicting none, and Fe, Co and Ni on silica came out about 1 J/m² too low. So the least change is supported only for a change of metal. A single contact angle, fitted to all pairs, does better, at 0.60. Pairs that reacted in the laboratory were left out, though some are allowed here, such as Ti on MgO. The angle was not scored, and the height and the barrier are unchecked. Three pairs that were found later, on Y₂O₃ and BaTiO₃, were missed by 0.4 to 0.6 J/m², and leave those figures nearly as they are. Only 16 of the listed crystals were compared, so the rest are unchecked, as are films of Sb, Bi and compounds.", "properties": {"work of adhesion": {"bar": "missed, with an error in a change of 0.73 J/m² where at most 0.45 was allowed, and 73% of signs right where 80% were needed", "least_change_taken_as_resolved": "0.8 J/m²"}}, "failed": {"a work of adhesion's change between two substrates": "an error in a change of 0.68 J/m², against a bar of 0.45 and 0.60 for predicting no change"}}, "caution": "Some of these results are doubtful; see the notes after them.", "work_of_adhesion_J_per_m2": null, "work_to_part_J_per_m2": null, "work_to_part_before_sides_relax_J_per_m2": null, "work_to_part_by_PET_MAD_J_per_m2": null, "given_back_as_sides_relax_J_per_m2": null, "contact_angle_degrees": null, "metal_surface_energy_J_per_m2": 2.62, "ceramic_surface_energy_mean_of_both_faces_J_per_m2": 0.92, "first_layer_above_highest_ceramic_atom_angstrom": 1.74, "first_layer_to_nearest_ceramic_atom": {"Rh–O": {"least_angstrom": 1.98, "mean_angstrom": 2.56, "film_atoms": 14, "film_atoms_near_the_least": 5, "near_means_within_angstrom": 0.35}, "Rh–Si": {"least_angstrom": 2.25, "mean_angstrom": 2.85, "film_atoms": 14, "film_atoms_near_the_least": 5, "near_means_within_angstrom": 0.35}}, "in_the_top_angstrom_of_a_cell_of_the_bare_face": "2 O and 1 Si, for the reconstruction under the film", "area_angstrom2": 95.9, "film_principal_strains": [0.0555, 0.0446], "angle_as_laid_between_film_shortest_in_plane_bond_and_face_shortest_repeat_degrees": 0.0, "k_mesh": [5, 2, 1], "electron_barrier_with_HSE06_edges_eV": 3.76, "ceramic_HSE06_gap_on_its_mesh_eV": 7.63, "barrier_range_over_the_middle_atoms_eV": 0.35, "barrier_definition": "The bulk's HSE06 conduction edge, lined up on the electrostatic potential at the slab's middle atoms, less the slab's r²SCAN+rVV10 Fermi level. The range is the span of those atoms' line-ups. That span is between single sites of a thin, relaxed slab, and isn't the mean's error. In 173 test designs the innermost atoms alone moved the mean by at most about 0.25 eV.", "bulk_HSE06_and_r2SCAN_edges_seconds_on_16_CPUs": 22, "crystals": ["SiO₂ is indexed in P41212, with a = 4.897 Å, c = 6.746 Å, as DFT relaxed it. It started from the Crystallography Open Database's entry 9009686, which PET-MAD relaxed first."], "structure_relaxed_by_PET_MAD": {"cell_angstrom": [[4.897, 0.0, 0.0], [0.0, 19.588, 0.0], [0.0, 0.0, 31.778]], "elements": ["O", "O", "O", "O", "Si", "Si", "Si", "Si", "O", "O", "O", "O", "O", "O", "O", "O", "Si", "Si", "Si", "Si", "O", "O", "O", "O", "O", "O", "O", "O", "Si", "Si", "Si", "Si", "O", "O", "O", "O", "O", "O", "O", "O", "Si", "Si", "Si", "Si", "O", "O", "O", "O", "O", "O", "O", "O", "Si", "Si", "Si", "Si", "O", "O", "O", "O", "O", "O", "O", "O", "Si", "Si", "Si", "Si", "O", "O", "O", "O", "O", "O", "O", "O", "Si", "Si", "Si", "Si", "O", "O", "O", "O", "O", "O", "O", "O", "Si", "Si", "Si", "Si", "O", "O", "O", "O", "Rh", "Rh", "Rh", "Rh", "Rh", "Rh", "Rh", "Rh", "Rh", "Rh", "Rh", "Rh", "Rh", "Rh", "Rh", "Rh", "Rh", "Rh", "Rh", "Rh", "Rh", "Rh", "Rh", "Rh", "Rh", "Rh", "Rh", "Rh", "Rh", "Rh", "Rh", "Rh", "Rh", "Rh", "Rh", "Rh", "Rh", "Rh", "Rh", "Rh", "Rh", "Rh", "Rh", "Rh", "Rh", "Rh", "Rh", "Rh", "Rh", "Rh", "Rh", "Rh", "Rh", "Rh", "Rh", "Rh"], "positions_angstrom": [[1.147, 1.602, 5.5], [1.147, 6.499, 5.5], [1.147, 11.396, 5.5], [1.147, 16.293, 5.5], [1.541, 2.886, 6.191], [1.541, 7.783, 6.191], [1.541, 12.68, 6.191], [1.541, 17.577, 6.191], [3.012, 3.51, 6.319], [3.012, 8.407, 6.319], [3.012, 13.304, 6.319], [3.012, 18.201, 6.319], [0.602, 3.776, 7.143], [0.602, 8.673, 7.143], [0.602, 13.57, 7.143], [0.602, 18.467, 7.143], [3.949, 3.969, 7.555], [3.949, 8.866, 7.555], [3.949, 13.763, 7.555], [3.949, 18.66, 7.555], [3.718, 0.605, 7.981], [3.718, 5.502, 7.981], [3.718, 10.399, 7.981], [3.718, 15.296, 7.981], [3.603, 3.058, 8.854], [3.603, 7.955, 8.854], [3.603, 12.852, 8.854], [3.603, 17.749, 8.854], [3.369, 1.516, 9.265], [3.369, 6.412, 9.265], [3.369, 11.31, 9.265], [3.369, 16.206, 9.265], [1.819, 1.313, 9.672], [1.819, 6.21, 9.672], [1.819, 11.106, 9.672], [1.819, 16.003, 9.672], [4.269, 1.137, 10.552], [4.269, 6.034, 10.552], [4.269, 10.931, 10.552], [4.269, 15.828, 10.552], [0.919, 0.921, 10.955], [0.919, 5.818, 10.955], [0.919, 10.715, 10.955], [0.919, 15.612, 10.955], [1.147, 4.272, 11.356], [1.147, 9.169, 11.356], [1.147, 14.066, 11.356], [1.147, 18.963, 11.356], [1.279, 1.83, 12.24], [1.234, 6.725, 12.25], [1.227, 11.625, 12.256], [1.299, 16.518, 12.239], [1.571, 3.368, 12.637], [1.428, 8.269, 12.678], [1.436, 13.171, 12.673], [1.516, 18.065, 12.642], [3.115, 3.458, 13.115], [2.951, 8.45, 13.161], [2.965, 13.346, 13.141], [3.054, 18.323, 13.053], [0.686, 3.845, 13.892], [0.49, 8.652, 13.938], [0.505, 13.608, 13.921], [0.604, 18.436, 13.92], [4.049, 3.882, 14.372], [3.86, 8.774, 14.451], [3.87, 13.732, 14.416], [3.961, 18.642, 14.345], [3.714, 0.561, 14.871], [3.615, 5.366, 14.818], [3.553, 10.279, 14.945], [3.515, 15.232, 14.892], [4.005, 2.943, 15.691], [3.571, 7.788, 15.701], [3.613, 12.772, 15.685], [3.582, 17.714, 15.596], [4.145, 1.416, 16.172], [3.29, 6.259, 16.12], [3.232, 11.288, 16.156], [3.139, 16.255, 16.078], [3.133, 1.264, 17.444], [1.758, 6.069, 16.593], [1.678, 11.264, 16.602], [1.561, 16.259, 16.435], [5.587, 0.847, 16.676], [4.208, 5.774, 17.375], [4.122, 10.869, 17.463], [4.006, 15.889, 17.421], [1.747, 0.49, 17.862], [0.864, 5.379, 17.767], [0.821, 10.606, 17.827], [0.73, 15.766, 17.757], [1.097, 3.779, 17.865], [1.14, 9.024, 17.908], [1.134, 14.211, 17.963], [2.169, 18.5, 18.131], [8.455, 4.792, 19.894], [6.008, 3.394, 19.851], [8.496, 7.521, 19.904], [6.076, 6.162, 19.913], [8.479, 10.349, 19.88], [6.052, 8.889, 19.911], [8.508, 13.09, 19.912], [6.061, 11.691, 19.872], [8.481, 15.925, 19.851], [6.072, 14.405, 19.952], [8.45, 18.702, 19.856], [6.031, 17.22, 19.602], [8.442, 21.501, 19.87], [5.914, 20.227, 20.001], [5.212, 4.771, 21.992], [7.629, 3.356, 21.946], [5.201, 7.578, 22.002], [7.708, 6.16, 22.024], [5.233, 10.336, 21.987], [7.67, 8.958, 21.96], [5.184, 13.15, 22.017], [7.708, 11.744, 22.012], [5.26, 15.976, 21.917], [7.676, 14.562, 21.976], [5.107, 18.677, 21.954], [7.66, 17.329, 21.978], [5.158, 21.666, 21.981], [7.666, 20.122, 22.002], [6.843, 4.745, 24.09], [4.394, 3.346, 24.09], [6.843, 7.543, 24.09], [4.394, 6.144, 24.09], [6.843, 10.341, 24.09], [4.394, 8.942, 24.09], [6.843, 13.139, 24.09], [4.394, 11.74, 24.09], [6.843, 15.938, 24.09], [4.394, 14.538, 24.09], [6.843, 18.736, 24.09], [4.394, 17.337, 24.09], [6.843, 21.534, 24.09], [4.394, 20.135, 24.09], [8.475, 4.745, 26.278], [6.026, 3.346, 26.278], [8.475, 7.543, 26.278], [6.026, 6.144, 26.278], [8.475, 10.341, 26.278], [6.026, 8.942, 26.278], [8.475, 13.139, 26.278], [6.026, 11.74, 26.278], [8.475, 15.938, 26.278], [6.026, 14.538, 26.278], [8.475, 18.736, 26.278], [6.026, 17.337, 26.278], [8.475, 21.534, 26.278], [6.026, 20.135, 26.278]]}, "structure_relaxed_by_DFT": {"cell_angstrom": [[4.897, 0.0, 0.0], [0.0, 19.588, 0.0], [0.0, 0.0, 31.778]], "elements": ["O", "O", "O", "O", "Si", "Si", "Si", "Si", "O", "O", "O", "O", "O", "O", "O", "O", "Si", "Si", "Si", "Si", "O", "O", "O", "O", "O", "O", "O", "O", "Si", "Si", "Si", "Si", "O", "O", "O", "O", "O", "O", "O", "O", "Si", "Si", "Si", "Si", "O", "O", "O", "O", "O", "O", "O", "O", "Si", "Si", "Si", "Si", "O", "O", "O", "O", "O", "O", "O", "O", "Si", "Si", "Si", "Si", "O", "O", "O", "O", "O", "O", "O", "O", "Si", "Si", "Si", "Si", "O", "O", "O", "O", "O", "O", "O", "O", "Si", "Si", "Si", "Si", "O", "O", "O", "O", "Rh", "Rh", "Rh", "Rh", "Rh", "Rh", "Rh", "Rh", "Rh", "Rh", "Rh", "Rh", "Rh", "Rh", "Rh", "Rh", "Rh", "Rh", "Rh", "Rh", "Rh", "Rh", "Rh", "Rh", "Rh", "Rh", "Rh", "Rh", "Rh", "Rh", "Rh", "Rh", "Rh", "Rh", "Rh", "Rh", "Rh", "Rh", "Rh", "Rh", "Rh", "Rh", "Rh", "Rh", "Rh", "Rh", "Rh", "Rh", "Rh", "Rh", "Rh", "Rh", "Rh", "Rh", "Rh", "Rh"], "positions_angstrom": [[1.147, 1.602, 5.5], [1.147, 6.499, 5.5], [1.147, 11.396, 5.5], [1.147, 16.293, 5.5], [1.541, 2.886, 6.191], [1.541, 7.783, 6.191], [1.541, 12.68, 6.191], [1.541, 17.577, 6.191], [3.012, 3.51, 6.319], [3.012, 8.407, 6.319], [3.012, 13.304, 6.319], [3.012, 18.201, 6.319], [0.602, 3.776, 7.143], [0.602, 8.673, 7.143], [0.602, 13.57, 7.143], [0.602, 18.467, 7.143], [3.949, 3.969, 7.555], [3.949, 8.866, 7.555], [3.949, 13.763, 7.555], [3.949, 18.66, 7.555], [3.718, 0.605, 7.981], [3.718, 5.502, 7.981], [3.718, 10.399, 7.981], [3.718, 15.296, 7.981], [3.603, 3.058, 8.854], [3.603, 7.955, 8.854], [3.603, 12.852, 8.854], [3.603, 17.749, 8.854], [3.369, 1.516, 9.265], [3.369, 6.412, 9.265], [3.369, 11.31, 9.265], [3.369, 16.206, 9.265], [1.819, 1.313, 9.672], [1.819, 6.21, 9.672], [1.819, 11.106, 9.672], [1.819, 16.003, 9.672], [4.269, 1.137, 10.552], [4.269, 6.034, 10.552], [4.269, 10.931, 10.552], [4.269, 15.828, 10.552], [0.919, 0.921, 10.955], [0.919, 5.818, 10.955], [0.919, 10.715, 10.955], [0.919, 15.612, 10.955], [1.147, 4.272, 11.356], [1.147, 9.169, 11.356], [1.147, 14.066, 11.356], [1.147, 18.963, 11.356], [1.282, 1.83, 12.237], [1.244, 6.724, 12.245], [1.236, 11.628, 12.251], [1.295, 16.521, 12.238], [1.581, 3.368, 12.635], [1.446, 8.266, 12.676], [1.446, 13.173, 12.676], [1.521, 18.068, 12.646], [3.134, 3.458, 13.083], [2.978, 8.449, 13.13], [2.978, 13.355, 13.136], [3.066, 18.309, 13.043], [0.702, 3.843, 13.893], [0.514, 8.644, 13.94], [0.516, 13.612, 13.923], [0.616, 18.466, 13.918], [4.055, 3.892, 14.35], [3.875, 8.773, 14.432], [3.88, 13.734, 14.42], [3.966, 18.654, 14.339], [3.683, 0.57, 14.85], [3.625, 5.384, 14.764], [3.579, 10.287, 14.899], [3.534, 15.235, 14.895], [3.977, 2.957, 15.664], [3.555, 7.794, 15.676], [3.618, 12.766, 15.677], [3.611, 17.716, 15.585], [4.139, 1.43, 16.146], [3.263, 6.257, 16.075], [3.221, 11.273, 16.122], [3.14, 16.267, 16.071], [3.14, 1.276, 17.43], [1.72, 6.051, 16.497], [1.654, 11.24, 16.51], [1.558, 16.276, 16.393], [5.598, 0.867, 16.591], [4.169, 5.769, 17.337], [4.096, 10.838, 17.437], [3.999, 15.911, 17.424], [1.727, 0.496, 17.812], [0.846, 5.396, 17.718], [0.821, 10.618, 17.777], [0.741, 15.796, 17.732], [1.058, 3.78, 17.78], [1.126, 9.021, 17.824], [1.112, 14.22, 17.882], [2.182, 18.502, 18.044], [8.436, 4.791, 19.78], [6.018, 3.387, 19.742], [8.486, 7.531, 19.809], [6.066, 6.175, 19.859], [8.466, 10.358, 19.756], [6.071, 8.874, 19.8], [8.497, 13.096, 19.818], [6.049, 11.693, 19.819], [8.47, 15.92, 19.728], [6.09, 14.396, 19.848], [8.451, 18.7, 19.755], [6.054, 17.283, 19.552], [8.447, 21.526, 19.754], [5.908, 20.228, 19.941], [5.172, 4.757, 21.908], [7.62, 3.364, 21.846], [5.167, 7.605, 21.908], [7.719, 6.157, 21.931], [5.197, 10.325, 21.905], [7.664, 8.971, 21.866], [5.16, 13.168, 21.922], [7.711, 11.736, 21.921], [5.233, 15.973, 21.835], [7.693, 14.566, 21.874], [5.111, 18.674, 21.879], [7.665, 17.328, 21.882], [5.138, 21.682, 21.889], [7.696, 20.132, 21.912], [6.833, 4.751, 23.976], [4.384, 3.352, 23.976], [6.833, 7.549, 23.976], [4.384, 6.15, 23.976], [6.833, 10.347, 23.976], [4.384, 8.948, 23.976], [6.833, 13.145, 23.976], [4.384, 11.746, 23.976], [6.833, 15.944, 23.976], [4.384, 14.545, 23.976], [6.833, 18.742, 23.976], [4.384, 17.343, 23.976], [6.833, 21.54, 23.976], [4.384, 20.141, 23.976], [8.465, 4.751, 26.163], [6.017, 3.352, 26.163], [8.465, 7.549, 26.163], [6.017, 6.15, 26.163], [8.465, 10.347, 26.163], [6.017, 8.948, 26.163], [8.465, 13.146, 26.163], [6.017, 11.746, 26.163], [8.465, 15.944, 26.163], [6.017, 14.545, 26.163], [8.465, 18.742, 26.163], [6.017, 17.343, 26.163], [8.465, 21.54, 26.163], [6.017, 20.141, 26.163]]}, "notes_on_the_results": {"warnings": ["The film wasn't laid on the reconstruction whose surface energy is given, but on a costlier one. On the lower one its height, its structure and any barrier could differ a good deal.", "To fit the cell, the film's area is enlarged by over 5%. The metal's surface energy is that strained film's. The comparison with measurements used unstrained ones, so it doesn't test this one."], "why_null": "Values of work_of_adhesion_J_per_m2, work_to_part_J_per_m2, work_to_part_before_sides_relax_J_per_m2, work_to_part_by_PET_MAD_J_per_m2, given_back_as_sides_relax_J_per_m2 and contact_angle_degrees that aren't known to be sound are left out."}, "run_times": ["search of a film's placings with PET-MAD (152 atoms): 139 s on 16 vCPUs (AMD EPYC).", "r²SCAN+rVV10 relaxation of a slab, 5 runs (56 to 152 atoms): 77 to 671 s each on 16 vCPUs (AMD EPYC).", "r²SCAN+rVV10 levels of a slab (152 atoms): 201 s on 16 vCPUs (AMD EPYC).", "r²SCAN+rVV10 relaxation of a metal's crystal and slab, 4 runs (8 atoms): 37 to 73 s each on 16 vCPUs (AMD EPYC, Intel Xeon)."]}